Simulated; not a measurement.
{"formula": "Ag3Sc(PO4)2", "space_group": "C2/m", "property": "electronic permittivity and Born charges", "method": {"name": "HSE06 perturbation theory, with the ions held, on the structure from r²SCAN", "program": "dft", "known_error": "In our tests of HSE06 on 19 crystals without moments, the electronic permittivity was typically 2% from the measured one, and at worst 35% too low."}, "notes": ["The indices and the reflectance, at normal incidence, hold well below the gap and above the vibrations, and the polarisability is by Clausius and Mossotti's relation. A single permittivity is a mean over directions, and the single index and the reflectance follow from the mean electronic permittivity. The principal indices are listed lowest first, and the birefringence is their spread.", "Tensors have x along a and y in the plane of a and b, and a Born tensor is that of the atom at its site's listed position, with a row for each direction of the field. An element's sites are numbered in the structure's order.", "The remaining notes are on the crystal's structure and ground state.", "r²SCAN puts Cu's and Ag's filled d levels too high, so such a compound's gap is typically 0.8 to 1.5 eV too narrow, and can close."], "caution": "Some of these results are doubtful; see the notes after them.", "structure": {"cell": {"a": 8.801, "b": 5.48, "c": 7.385, "beta": 96.54}, "sites": [["Ag", "2a", 0, 0, 0], ["Ag", "4i", 0.3621, 0, 0.8425], ["Sc", "2c", 0, 0, 0.5], ["P", "4i", 0.3312, 0, 0.2879], ["O", "4i", 0.2209, 0, 0.4317], ["O", "4i", 0.2422, 0, 0.095], ["O", "8j", 0.0632, 0.2728, 0.6958]], "relaxed_in": "r²SCAN", "starting_structure": "a calculated one, made by putting other elements into a structure from the Materials Project or the Crystallography Open Database and relaxing it with the learned potential PET-OMat"}, "values": {"electronic_permittivity": 3.47, "refractive_index": 1.86, "principal_refractive_indices": [1.825, 1.861, 1.9], "birefringence": 0.075, "reflectance_below_the_gap": 0.091, "electronic_polarisability_Å3_per_formula_unit": 19.1, "electronic_permittivity_tensor": [[3.57, 0, -0.1], [0, 3.46, 0], [-0.1, 0, 3.37]], "born_charges_e": [{"site": "Ag1", "mean": 1.25, "tensor": [[1.62, 0, 0.02], [0, 0.87, 0], [0.09, 0, 1.26]]}, {"site": "Ag2", "mean": 1.36, "tensor": [[1.45, 0, -0.42], [0, 1.31, 0], [-0.34, 0, 1.32]]}, {"site": "Sc", "mean": 4.26, "tensor": [[4.33, 0, 0.3], [0, 4.25, 0], [-0.46, 0, 4.19]]}, {"site": "P", "mean": 3.78, "tensor": [[3.93, 0, -0.06], [0, 3.74, 0], [0.05, 0, 3.66]]}, {"site": "O1", "mean": -2.0, "tensor": [[-2.84, 0, 0.87], [0, -1.17, 0], [0.98, 0, -1.99]]}, {"site": "O2", "mean": -1.79, "tensor": [[-1.78, 0, -0.31], [0, -1.31, 0], [-0.4, 0, -2.28]]}, {"site": "O3", "mean": -2.05, "tensor": [[-1.87, -0.65, -0.12], [-0.61, -2.57, -0.5], [-0.06, -0.46, -1.72]]}]}, "ground_state": {"method": "r²SCAN", "program": "dft", "energy_above_hull_meV_per_atom": 17, "magnetic_order": "none"}, "notes_on_the_results": {"notes": ["The structure's stability wasn't tested in HSE06. In r²SCAN a vibration at Γ is imaginary, at 63i cm⁻¹."]}, "run_times": {"this_property": ["HSE06 single point (14 atoms, 30 k-points): 11 s on 16 vCPUs (AMD EPYC).", "HSE06 DFPT permittivity and Born charges with their ground state (14 atoms, 30 k-points, further k-points of its own for the field's response): 58 s on 16 vCPUs (AMD EPYC).", "Together these used 18 vCPU-minutes."]}}